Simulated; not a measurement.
{"formula": "TmAuAl", "space_group": "Pnma", "property": "relaxed structure and formation energy", "method": {"name": "r²SCAN", "program": "our DFT code", "known_error": "On compounds of trivalent lanthanides with 4f in the core in our tests, it missed measured volumes by 1.5% and five formation enthalpies by 0.1 eV per atom on average. Its competing phases and elements may have used one too. Put on one zero, their energies agreed within 0.13 meV per atom in nine of ten, but about one magnetic run in fifty ended in another state."}, "notes": ["A learned potential took the relaxation's first steps, and DFT finished it. No distortion of lower symmetry was looked for, except any that an order of spins or orbitals brings, so the crystal may be unstable against one.", "The values with spin–orbit coupling rest on a further run, with no atom moved. All the others leave it out. The coupling's change in the states at the Fermi level is from a coarse mesh of k-points, which in our tests left it up to 0.06 per eV per atom off.", "The hull is built from a list of measured and predicted phases of these elements, in the same method. Most of those were relaxed by a learned potential and then loosely by DFT, which in a few left the potential's cell as it was.", "The states at the Fermi level are averaged over about 0.1 eV.", "The formation energy is relative to hcp Tm (taken without spin, though weak 5d moments would lower it by about 25 meV per atom), fcc Au and fcc Al.", "Tm is calculated as trivalent, with its 4f electrons held in the core, so their moment and levels are left out. Its PAW file is pslibrary's, regenerated with an added f projector that was set by agreement with VASP.", "Holding 4f in the core leaves false steps in formation energy from one lanthanide to the next. The energy above the hull mostly cancels these steps. A frozen 4f shell overstates the lanthanides' contraction. In our r²SCAN tests against measured cells, insulators' volumes were typically 2% too large with Pr or Nd and 1 to 2% too small with Dy to Tm, against 0.5% too large with Y, La or Lu.", "Its values with spin–orbit coupling are our DFT code's without it, plus the changes that VASP finds in r²SCAN, since our DFT code can't add it with our PAW files that hold 4f electrons in the core."], "values": {"formation_energy_eV_per_atom": -0.889, "energy_above_hull_meV_per_atom": 5, "band_gap_eV": 0.0, "states_at_fermi_level_per_eV_per_atom": 0.47, "unenhanced_sommerfeld_coefficient_mJ_per_K2_per_mol_of_atoms": 1.11, "density_g_per_cm3": 10.89, "volume_Å3_per_atom": 19.97, "magnetic_order_without_4f_moments": "none", "formation_energy_with_spin_orbit_eV_per_atom": -0.894, "band_gap_with_spin_orbit_eV": 0.0, "states_at_fermi_level_with_spin_orbit_per_eV_per_atom": 0.49, "dimensions_of_bonding": 3, "is_polar": false, "nearest_neighbours_Å": {"Au–Al": 2.59, "Tm–Au": 2.98}, "neighbours": {"Tm": "6 Au at 2.98 to 3.46 Å, 6 Al at 3.08 to 3.28 Å and 2 Tm at 3.63 Å", "Au": "4 Al (2 at 2.59, 1 at 2.64 and 1 at 2.75 Å) and 5 Tm (1 at 2.98, 2 at 3.09 and 2 at 3.12 Å)", "Al": "4 Au (2 at 2.59, 1 at 2.64 and 1 at 2.75 Å) and 6 Tm at 3.08 to 3.28 Å"}, "shortest_distances_of_other_pairs_Å": {"Al–Al": 3.49}, "lowest_mixture_of_other_formulas": [{"formula": "Tm3Au4Al4", "space_group": "Immm", "share_of_atoms": 0.611, "formation_energy_eV_per_atom": -0.839, "structure_is_from": "OQMD"}, {"formula": "TmAu", "space_group": "Cmcm", "share_of_atoms": 0.222, "formation_energy_eV_per_atom": -1.006, "structure_is_from": "the Materials Project"}, {"formula": "TmAl2", "space_group": "Fd-3m", "share_of_atoms": 0.167, "formation_energy_eV_per_atom": -0.573, "structure_is_from": "the Materials Project"}], "energy_above_that_mixture_meV_per_atom": -57}, "structure": {"cell": {"a": 7.068, "b": 4.395, "c": 7.716}, "sites": [["Tm", "4c", 0.0086, 0.25, 0.1975], ["Au", "4c", 0.2834, 0.25, 0.9044], ["Al", "4c", 0.1721, 0.25, 0.5775]], "relaxed_in": "r²SCAN", "before_relaxation": {"source": "a calculated one from the Materials Project", "space_group": "Pnma", "cell": {"a": 7.042, "b": 4.415, "c": 7.713}, "sites": [["Tm", "4c", 0.0082, 0.25, 0.1993], ["Au", "4c", 0.2839, 0.25, 0.906], ["Al", "4c", 0.1757, 0.25, 0.578]]}}, "notes_on_the_results": {"notes": ["The crystal lies 5 meV per atom above another structure of this formula, one built by analogy with a form of LuAuAl, in space group P-62m. That structure has a formation energy of −0.894 eV per atom and 20.0 Å³ per atom, and is listed with 9 atoms in its primitive cell. On its own mesh of k-points, that structure's gap is zero in r²SCAN.", "The relaxed crystal is itself among the listed phases, one from the Materials Project, and the Materials Project or the COD lists a sample in its space group.", "No lower state came from starting with parallel or opposed spins."]}, "run_times": {"relaxation_and_ground_state": ["The learned potential PET-OMat, first guess at the structure, which DFT may not use (12 atoms): 9 s on 4 vCPUs (AMD EPYC).", "Our DFT code, r²SCAN single point, 7 runs (12 atoms): from 13 s (144 k-points, light settings) to 39 s (144 k-points, spin-polarised, light settings) on 4 vCPUs (AMD EPYC), summing to 3.1 min.", "Our DFT code, r²SCAN single point, 4 runs: from 12 s (12 atoms, 400 k-points) to 22 s (24 atoms, 72 k-points, spin-polarised, light settings) on 16 vCPUs (AMD EPYC), summing to 67 s.", "Our DFT code, r²SCAN relaxation, 2 runs (12 atoms, 5 steps): 13 s (168 k-points) and 15 s (400 k-points) on 16 vCPUs (AMD EPYC).", "Our DFT code, r²SCAN single point with band energies (12 atoms, 180 k-points, bands at 184 k-points): 9 s on 16 vCPUs (AMD EPYC)."]}}